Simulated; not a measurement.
{"series": "Core levels of the products of the adsorption of Zr(NEtMe)4 on hydroxylated amorphous oxides", "what_changes": "the oxide", "about": "These values are gathered from the members' own records, and the series may have further members that aren't given here. A pair of members is compared in the methods that have both. The methods disagree on it if two put it in opposite orders, each by more than any stated margin, and it's otherwise too close to tell if one is within that margin. Signs are counted likewise. A percentage is null where the mean size is within the margin. Agreement between methods doesn't show that they're right.", "quantities": [{"quantity": "Zr 3d5/2 binding energy from the clean face's vacuum level, in eV", "methods_and_checks": ["Plane-wave PAW DFT in VASP 6.6.1, as the difference of total energies with and without a core hole, corrected on a surface for the hole's periodic images. Each functional takes the same structure, which r²SCAN+rVV10 in our DFT code relaxed, mostly from a learned potential's proposal. Each element's binding energies are tied to one measured line, so the functionals' agreement on their size shows little, and it's their changes between members that test them. The runs have a frozen core, and on our test molecules r²SCAN's 2p shifts of Al, Si, P and S were on average 6 to 7% larger than all-electron PySCF's, by up to 0.6 eV, and some metals' were off by as large a share or more. A small shift whose initial- and final-state parts nearly cancel can be off by a larger one. A member with unlike atoms of an element gives the sort that its note names. Unless the quantity names an element, that atom can be of another element from one member to the next, as the one that binds comes first. Outside metals each face has its own zero, its vacuum level, so a change of binding energy between faces includes that of their potentials, and spectra wouldn't show it as it stands. Members can differ in their site and coverage, and their own records have the known errors."], "members": [{"member": "amorphous Al₂O₃ with 7.2 OH per nm²", "note": "3d5/2 of Zr in C12H33N4Zr, bonded to 4 N, and to O of the surface; its sort is unchecked against measurements", "r²SCAN": 185.76, "HSE06": 185.77, "PBEsol": 185.4}, {"member": "amorphous SiO₂ with 4.1 OH per nm²", "note": "3d5/2 of Zr in C12H34N4Zr, bonded to 4 N, and to O of the surface; its sort is unchecked against measurements", "r²SCAN": 187.03, "HSE06": 187.06, "PBEsol": 186.66}, {"member": "amorphous InGaZnO₄ with 6.9 OH per nm²", "note": "3d5/2 of Zr in C12H33N4Zr, bonded to 4 N, and to 2 O of the surface; its sort is unchecked against measurements", "r²SCAN": 185.34, "HSE06": 185.38, "PBEsol": 185.02}], "agreement": {"margin": 0.1, "all methods": {"on_each_member's_sign": {"agree": 3, "disagree": 0}, "on_each_pair's_order": {"agree": 3, "disagree": 0}}, "HSE06 against r²SCAN": {"on_each_member's_sign": {"agree": 3, "disagree": 0}, "on_each_pair's_order": {"agree": 3, "disagree": 0}, "mean_difference": 0.0267, "mean_absolute_difference_as_percent_of_the_mean_size": 0.0, "mean_absolute_difference_in_changes_between_members_as_percent_of_their_mean_size": 1.8}, "PBEsol against r²SCAN": {"on_each_member's_sign": {"agree": 3, "disagree": 0}, "on_each_pair's_order": {"agree": 3, "disagree": 0}, "mean_difference": -0.35, "mean_absolute_difference_as_percent_of_the_mean_size": 0.2, "mean_absolute_difference_in_changes_between_members_as_percent_of_their_mean_size": 3.0}}}, {"quantity": "shift from free Zr(NEtMe)4's Zr bonded to 4 N, in eV", "methods_and_checks": ["Plane-wave PAW DFT in VASP 6.6.1, as the difference of total energies with and without a core hole, corrected on a surface for the hole's periodic images. Each functional takes the same structure, which r²SCAN+rVV10 in our DFT code relaxed, mostly from a learned potential's proposal. Each element's binding energies are tied to one measured line, so the functionals' agreement on their size shows little, and it's their changes between members that test them. The runs have a frozen core, and on our test molecules r²SCAN's 2p shifts of Al, Si, P and S were on average 6 to 7% larger than all-electron PySCF's, by up to 0.6 eV, and some metals' were off by as large a share or more. A small shift whose initial- and final-state parts nearly cancel can be off by a larger one. A member with unlike atoms of an element gives the sort that its note names. Unless the quantity names an element, that atom can be of another element from one member to the next, as the one that binds comes first. Outside metals each face has its own zero, its vacuum level, so a change of binding energy between faces includes that of their potentials, and spectra wouldn't show it as it stands. Members can differ in their site and coverage, and their own records have the known errors."], "members": [{"member": "amorphous Al₂O₃ with 7.2 OH per nm²", "note": "3d5/2 of Zr in C12H33N4Zr, bonded to 4 N, and to O of the surface; counted from free Zr(NEtMe)4's Zr bonded to 4 N; its sort is unchecked against measurements", "r²SCAN": 0.61, "HSE06": 0.62, "PBEsol": 0.53}, {"member": "amorphous SiO₂ with 4.1 OH per nm²", "note": "3d5/2 of Zr in C12H34N4Zr, bonded to 4 N, and to O of the surface; counted from free Zr(NEtMe)4's Zr bonded to 4 N; its sort is unchecked against measurements", "r²SCAN": 1.88, "HSE06": 1.9, "PBEsol": 1.79}, {"member": "amorphous InGaZnO₄ with 6.9 OH per nm²", "note": "3d5/2 of Zr in C12H33N4Zr, bonded to 4 N, and to 2 O of the surface; counted from free Zr(NEtMe)4's Zr bonded to 4 N; its sort is unchecked against measurements", "r²SCAN": 0.19, "HSE06": 0.23, "PBEsol": 0.15}], "agreement": {"margin": 0.1, "all methods": {"on_each_member's_sign": {"agree": 3, "disagree": 0}, "on_each_pair's_order": {"agree": 3, "disagree": 0}}, "HSE06 against r²SCAN": {"on_each_member's_sign": {"agree": 3, "disagree": 0}, "on_each_pair's_order": {"agree": 3, "disagree": 0}, "mean_difference": 0.0233, "mean_absolute_difference_as_percent_of_the_mean_size": 2.6, "mean_absolute_difference_in_changes_between_members_as_percent_of_their_mean_size": 1.8}, "PBEsol against r²SCAN": {"on_each_member's_sign": {"agree": 3, "disagree": 0}, "on_each_pair's_order": {"agree": 3, "disagree": 0}, "mean_difference": -0.07, "mean_absolute_difference_as_percent_of_the_mean_size": 7.8, "mean_absolute_difference_in_changes_between_members_as_percent_of_their_mean_size": 3.0}}}, {"quantity": "N 1s binding energy from the clean face's vacuum level, in eV", "methods_and_checks": ["Plane-wave PAW DFT in VASP 6.6.1, as the difference of total energies with and without a core hole, corrected on a surface for the hole's periodic images. Each functional takes the same structure, which r²SCAN+rVV10 in our DFT code relaxed, mostly from a learned potential's proposal. Each element's binding energies are tied to one measured line, so the functionals' agreement on their size shows little, and it's their changes between members that test them. The runs have a frozen core, and on our test molecules r²SCAN's 2p shifts of Al, Si, P and S were on average 6 to 7% larger than all-electron PySCF's, by up to 0.6 eV, and some metals' were off by as large a share or more. A small shift whose initial- and final-state parts nearly cancel can be off by a larger one. A member with unlike atoms of an element gives the sort that its note names. Unless the quantity names an element, that atom can be of another element from one member to the next, as the one that binds comes first. Outside metals each face has its own zero, its vacuum level, so a change of binding energy between faces includes that of their potentials, and spectra wouldn't show it as it stands. Members can differ in their site and coverage, and their own records have the known errors."], "members": [{"member": "amorphous Al₂O₃ with 7.2 OH per nm²", "note": "1s of N in C12H33N4Zr, bonded to H, 2 C and Zr; its sort is unchecked against measurements", "r²SCAN": 404.64, "HSE06": 404.77, "PBEsol": 404.65}, {"member": "amorphous SiO₂ with 4.1 OH per nm²", "note": "1s of N in C12H34N4Zr, bonded to H, 2 C and Zr; the mean of 1 at 405.12 and 1 at 406.04 in r²SCAN; its sort is unchecked against measurements", "r²SCAN": 405.58, "HSE06": 405.69, "PBEsol": 405.59}, {"member": "amorphous InGaZnO₄ with 6.9 OH per nm²", "note": "1s of N in C12H33N4Zr, bonded to 2 C and Zr, and to Ga of the surface; its sort is unchecked against measurements", "r²SCAN": 402.98, "HSE06": 403.11, "PBEsol": 403.11}], "agreement": {"margin": 0.1, "all methods": {"on_each_member's_sign": {"agree": 3, "disagree": 0}, "on_each_pair's_order": {"agree": 3, "disagree": 0}}, "HSE06 against r²SCAN": {"on_each_member's_sign": {"agree": 3, "disagree": 0}, "on_each_pair's_order": {"agree": 3, "disagree": 0}, "mean_difference": 0.123, "mean_absolute_difference_as_percent_of_the_mean_size": 0.0, "mean_absolute_difference_in_changes_between_members_as_percent_of_their_mean_size": 0.8}, "PBEsol against r²SCAN": {"on_each_member's_sign": {"agree": 3, "disagree": 0}, "on_each_pair's_order": {"agree": 3, "disagree": 0}, "mean_difference": 0.05, "mean_absolute_difference_as_percent_of_the_mean_size": 0.0, "mean_absolute_difference_in_changes_between_members_as_percent_of_their_mean_size": 4.6}}}, {"quantity": "shift from free Zr(NEtMe)4's N bonded to 2 C and Zr, in eV", "methods_and_checks": ["Plane-wave PAW DFT in VASP 6.6.1, as the difference of total energies with and without a core hole, corrected on a surface for the hole's periodic images. Each functional takes the same structure, which r²SCAN+rVV10 in our DFT code relaxed, mostly from a learned potential's proposal. Each element's binding energies are tied to one measured line, so the functionals' agreement on their size shows little, and it's their changes between members that test them. The runs have a frozen core, and on our test molecules r²SCAN's 2p shifts of Al, Si, P and S were on average 6 to 7% larger than all-electron PySCF's, by up to 0.6 eV, and some metals' were off by as large a share or more. A small shift whose initial- and final-state parts nearly cancel can be off by a larger one. A member with unlike atoms of an element gives the sort that its note names. Unless the quantity names an element, that atom can be of another element from one member to the next, as the one that binds comes first. Outside metals each face has its own zero, its vacuum level, so a change of binding energy between faces includes that of their potentials, and spectra wouldn't show it as it stands. Members can differ in their site and coverage, and their own records have the known errors."], "members": [{"member": "amorphous Al₂O₃ with 7.2 OH per nm²", "note": "1s of N in C12H33N4Zr, bonded to H, 2 C and Zr; counted from free Zr(NEtMe)4's N bonded to 2 C and Zr; its sort is unchecked against measurements", "r²SCAN": 1.99, "HSE06": 2.1, "PBEsol": 1.82}, {"member": "amorphous SiO₂ with 4.1 OH per nm²", "note": "1s of N in C12H34N4Zr, bonded to H, 2 C and Zr; the mean of 1 at 2.47 and 1 at 3.39 in r²SCAN; counted from free Zr(NEtMe)4's N bonded to 2 C and Zr; its sort is unchecked against measurements", "r²SCAN": 2.93, "HSE06": 3.02, "PBEsol": 2.76}, {"member": "amorphous InGaZnO₄ with 6.9 OH per nm²", "note": "1s of N in C12H33N4Zr, bonded to 2 C and Zr, and to Ga of the surface; counted from free Zr(NEtMe)4's N bonded to 2 C and Zr; its sort is unchecked against measurements", "r²SCAN": 0.34, "HSE06": 0.44, "PBEsol": 0.28}], "agreement": {"margin": 0.1, "all methods": {"on_each_member's_sign": {"agree": 3, "disagree": 0}, "on_each_pair's_order": {"agree": 3, "disagree": 0}}, "HSE06 against r²SCAN": {"on_each_member's_sign": {"agree": 3, "disagree": 0}, "on_each_pair's_order": {"agree": 3, "disagree": 0}, "mean_difference": 0.1, "mean_absolute_difference_as_percent_of_the_mean_size": 5.7, "mean_absolute_difference_in_changes_between_members_as_percent_of_their_mean_size": 0.8}, "PBEsol against r²SCAN": {"on_each_member's_sign": {"agree": 3, "disagree": 0}, "on_each_pair's_order": {"agree": 3, "disagree": 0}, "mean_difference": -0.133, "mean_absolute_difference_as_percent_of_the_mean_size": 7.6, "mean_absolute_difference_in_changes_between_members_as_percent_of_their_mean_size": 4.2}}}, {"quantity": "C 1s binding energy from the clean face's vacuum level, in eV", "methods_and_checks": ["Plane-wave PAW DFT in VASP 6.6.1, as the difference of total energies with and without a core hole, corrected on a surface for the hole's periodic images. Each functional takes the same structure, which r²SCAN+rVV10 in our DFT code relaxed, mostly from a learned potential's proposal. Each element's binding energies are tied to one measured line, so the functionals' agreement on their size shows little, and it's their changes between members that test them. The runs have a frozen core, and on our test molecules r²SCAN's 2p shifts of Al, Si, P and S were on average 6 to 7% larger than all-electron PySCF's, by up to 0.6 eV, and some metals' were off by as large a share or more. A small shift whose initial- and final-state parts nearly cancel can be off by a larger one. A member with unlike atoms of an element gives the sort that its note names. Unless the quantity names an element, that atom can be of another element from one member to the next, as the one that binds comes first. Outside metals each face has its own zero, its vacuum level, so a change of binding energy between faces includes that of their potentials, and spectra wouldn't show it as it stands. Members can differ in their site and coverage, and their own records have the known errors."], "members": [{"member": "amorphous Al₂O₃ with 7.2 OH per nm²", "note": "1s of C in C12H33N4Zr, bonded to 3 H and N; its sort is unchecked against measurements", "r²SCAN": 290.84, "HSE06": 290.86, "PBEsol": 290.78}, {"member": "amorphous SiO₂ with 4.1 OH per nm²", "note": "1s of C in C12H34N4Zr, bonded to 2 H, N and C; its sort is unchecked against measurements", "r²SCAN": 291.47, "HSE06": 291.52, "PBEsol": 291.43}, {"member": "amorphous InGaZnO₄ with 6.9 OH per nm²", "note": "1s of C in C12H33N4Zr, bonded to 3 H and N; its sort is unchecked against measurements", "r²SCAN": 289.92, "HSE06": 289.96, "PBEsol": 289.89}]}, {"quantity": "shift from free Zr(NEtMe)4's C bonded to 3 H and N, in eV", "methods_and_checks": ["Plane-wave PAW DFT in VASP 6.6.1, as the difference of total energies with and without a core hole, corrected on a surface for the hole's periodic images. Each functional takes the same structure, which r²SCAN+rVV10 in our DFT code relaxed, mostly from a learned potential's proposal. Each element's binding energies are tied to one measured line, so the functionals' agreement on their size shows little, and it's their changes between members that test them. The runs have a frozen core, and on our test molecules r²SCAN's 2p shifts of Al, Si, P and S were on average 6 to 7% larger than all-electron PySCF's, by up to 0.6 eV, and some metals' were off by as large a share or more. A small shift whose initial- and final-state parts nearly cancel can be off by a larger one. A member with unlike atoms of an element gives the sort that its note names. Unless the quantity names an element, that atom can be of another element from one member to the next, as the one that binds comes first. Outside metals each face has its own zero, its vacuum level, so a change of binding energy between faces includes that of their potentials, and spectra wouldn't show it as it stands. Members can differ in their site and coverage, and their own records have the known errors."], "members": [{"member": "amorphous Al₂O₃ with 7.2 OH per nm²", "note": "1s of C in C12H33N4Zr, bonded to 3 H and N; counted from free Zr(NEtMe)4's C bonded to 3 H and N (the mean of 4 such atoms, at 290.77 eV in r²SCAN, which lie from 290.72 to 290.89); its sort is unchecked against measurements", "r²SCAN": 0.07, "HSE06": 0.06, "PBEsol": 0.03}, {"member": "amorphous SiO₂ with 4.1 OH per nm²", "note": "1s of C in C12H34N4Zr, bonded to 3 H and N; counted from free Zr(NEtMe)4's C bonded to 3 H and N (the mean of 4 such atoms, at 290.77 eV in r²SCAN, which lie from 290.72 to 290.89); its sort is unchecked against measurements", "r²SCAN": 0.72, "HSE06": 0.74, "PBEsol": 0.67}, {"member": "amorphous InGaZnO₄ with 6.9 OH per nm²", "note": "1s of C in C12H33N4Zr, bonded to 3 H and N; counted from free Zr(NEtMe)4's C bonded to 3 H and N (the mean of 4 such atoms, at 290.77 eV in r²SCAN, which lie from 290.72 to 290.89); its sort is unchecked against measurements", "r²SCAN": -0.85, "HSE06": -0.84, "PBEsol": -0.85}], "agreement": {"margin": 0.1, "all methods": {"on_each_member's_sign": {"agree": 2, "disagree": 0, "too_close_to_tell": 1}, "on_each_pair's_order": {"agree": 3, "disagree": 0}}, "HSE06 against r²SCAN": {"on_each_member's_sign": {"agree": 2, "disagree": 0, "too_close_to_tell": 1}, "on_each_pair's_order": {"agree": 3, "disagree": 0}, "mean_difference": 0.00667, "mean_absolute_difference_as_percent_of_the_mean_size": 2.4, "mean_absolute_difference_in_changes_between_members_as_percent_of_their_mean_size": 1.9}, "PBEsol against r²SCAN": {"on_each_member's_sign": {"agree": 2, "disagree": 0, "too_close_to_tell": 1}, "on_each_pair's_order": {"agree": 3, "disagree": 0}, "mean_difference": -0.03, "mean_absolute_difference_as_percent_of_the_mean_size": 5.5, "mean_absolute_difference_in_changes_between_members_as_percent_of_their_mean_size": 3.2}}}, {"quantity": "shift from free Zr(NEtMe)4's C bonded to 2 H, N and C, in eV", "methods_and_checks": ["Plane-wave PAW DFT in VASP 6.6.1, as the difference of total energies with and without a core hole, corrected on a surface for the hole's periodic images. Each functional takes the same structure, which r²SCAN+rVV10 in our DFT code relaxed, mostly from a learned potential's proposal. Each element's binding energies are tied to one measured line, so the functionals' agreement on their size shows little, and it's their changes between members that test them. The runs have a frozen core, and on our test molecules r²SCAN's 2p shifts of Al, Si, P and S were on average 6 to 7% larger than all-electron PySCF's, by up to 0.6 eV, and some metals' were off by as large a share or more. A small shift whose initial- and final-state parts nearly cancel can be off by a larger one. A member with unlike atoms of an element gives the sort that its note names. Unless the quantity names an element, that atom can be of another element from one member to the next, as the one that binds comes first. Outside metals each face has its own zero, its vacuum level, so a change of binding energy between faces includes that of their potentials, and spectra wouldn't show it as it stands. Members can differ in their site and coverage, and their own records have the known errors."], "members": [{"member": "amorphous Al₂O₃ with 7.2 OH per nm²", "note": "1s of C in C12H33N4Zr, bonded to 2 H, N and C; counted from free Zr(NEtMe)4's C bonded to 2 H, N and C; its sort is unchecked against measurements", "r²SCAN": 0.03, "HSE06": 0.03, "PBEsol": -0.01}, {"member": "amorphous SiO₂ with 4.1 OH per nm²", "note": "1s of C in C12H34N4Zr, bonded to 2 H, N and C; counted from free Zr(NEtMe)4's C bonded to 2 H, N and C; its sort is unchecked against measurements", "r²SCAN": 0.69, "HSE06": 0.7, "PBEsol": 0.64}, {"member": "amorphous InGaZnO₄ with 6.9 OH per nm²", "note": "1s of C in C12H33N4Zr, bonded to 2 H, N and C; counted from free Zr(NEtMe)4's C bonded to 2 H, N and C; its sort is unchecked against measurements", "r²SCAN": -0.51, "HSE06": -0.5, "PBEsol": -0.51}], "agreement": {"margin": 0.1, "all methods": {"on_each_member's_sign": {"agree": 2, "disagree": 0, "too_close_to_tell": 1}, "on_each_pair's_order": {"agree": 3, "disagree": 0}}, "HSE06 against r²SCAN": {"on_each_member's_sign": {"agree": 2, "disagree": 0, "too_close_to_tell": 1}, "on_each_pair's_order": {"agree": 3, "disagree": 0}, "mean_difference": 0.00667, "mean_absolute_difference_as_percent_of_the_mean_size": 1.6, "mean_absolute_difference_in_changes_between_members_as_percent_of_their_mean_size": 0.8}, "PBEsol against r²SCAN": {"on_each_member's_sign": {"agree": 2, "disagree": 0, "too_close_to_tell": 1}, "on_each_pair's_order": {"agree": 3, "disagree": 0}, "mean_difference": -0.03, "mean_absolute_difference_as_percent_of_the_mean_size": 7.3, "mean_absolute_difference_in_changes_between_members_as_percent_of_their_mean_size": 4.2}}}, {"quantity": "shift from free Zr(NEtMe)4's C bonded to 3 H and C, in eV", "methods_and_checks": ["Plane-wave PAW DFT in VASP 6.6.1, as the difference of total energies with and without a core hole, corrected on a surface for the hole's periodic images. Each functional takes the same structure, which r²SCAN+rVV10 in our DFT code relaxed, mostly from a learned potential's proposal. Each element's binding energies are tied to one measured line, so the functionals' agreement on their size shows little, and it's their changes between members that test them. The runs have a frozen core, and on our test molecules r²SCAN's 2p shifts of Al, Si, P and S were on average 6 to 7% larger than all-electron PySCF's, by up to 0.6 eV, and some metals' were off by as large a share or more. A small shift whose initial- and final-state parts nearly cancel can be off by a larger one. A member with unlike atoms of an element gives the sort that its note names. Unless the quantity names an element, that atom can be of another element from one member to the next, as the one that binds comes first. Outside metals each face has its own zero, its vacuum level, so a change of binding energy between faces includes that of their potentials, and spectra wouldn't show it as it stands. Members can differ in their site and coverage, and their own records have the known errors."], "members": [{"member": "amorphous Al₂O₃ with 7.2 OH per nm²", "note": "1s of C in C12H33N4Zr, bonded to 3 H and C; the mean of 3 at 0.17 and 1 at 0.42 in r²SCAN; counted from free Zr(NEtMe)4's C bonded to 3 H and C; its sort is unchecked against measurements", "r²SCAN": 0.24, "HSE06": 0.24, "PBEsol": 0.19}, {"member": "amorphous SiO₂ with 4.1 OH per nm²", "note": "1s of C in C12H34N4Zr, bonded to 3 H and C; the mean of 3 at 0.54 and 1 at 1.29 in r²SCAN; counted from free Zr(NEtMe)4's C bonded to 3 H and C; its sort is unchecked against measurements", "r²SCAN": 0.73, "HSE06": 0.75, "PBEsol": 0.66}, {"member": "amorphous InGaZnO₄ with 6.9 OH per nm²", "note": "1s of C in C12H33N4Zr, bonded to 3 H and C; counted from free Zr(NEtMe)4's C bonded to 3 H and C; its sort is unchecked against measurements", "r²SCAN": -0.53, "HSE06": -0.52, "PBEsol": -0.52}], "agreement": {"margin": 0.1, "all methods": {"on_each_member's_sign": {"agree": 3, "disagree": 0}, "on_each_pair's_order": {"agree": 3, "disagree": 0}}, "HSE06 against r²SCAN": {"on_each_member's_sign": {"agree": 3, "disagree": 0}, "on_each_pair's_order": {"agree": 3, "disagree": 0}, "mean_difference": 0.01, "mean_absolute_difference_as_percent_of_the_mean_size": 2.0, "mean_absolute_difference_in_changes_between_members_as_percent_of_their_mean_size": 1.6}, "PBEsol against r²SCAN": {"on_each_member's_sign": {"agree": 3, "disagree": 0}, "on_each_pair's_order": {"agree": 3, "disagree": 0}, "mean_difference": -0.0367, "mean_absolute_difference_as_percent_of_the_mean_size": 8.7, "mean_absolute_difference_in_changes_between_members_as_percent_of_their_mean_size": 6.3}}}, {"quantity": "shift from the substrate's own line, of a surface atom that the species has changed, in eV", "methods_and_checks": ["Plane-wave PAW DFT in VASP 6.6.1, as the difference of total energies with and without a core hole, corrected on a surface for the hole's periodic images. Each functional takes the same structure, which r²SCAN+rVV10 in our DFT code relaxed, mostly from a learned potential's proposal. Each element's binding energies are tied to one measured line, so the functionals' agreement on their size shows little, and it's their changes between members that test them. The runs have a frozen core, and on our test molecules r²SCAN's 2p shifts of Al, Si, P and S were on average 6 to 7% larger than all-electron PySCF's, by up to 0.6 eV, and some metals' were off by as large a share or more. A small shift whose initial- and final-state parts nearly cancel can be off by a larger one. A member with unlike atoms of an element gives the sort that its note names. Unless the quantity names an element, that atom can be of another element from one member to the next, as the one that binds comes first. Outside metals each face has its own zero, its vacuum level, so a change of binding energy between faces includes that of their potentials, and spectra wouldn't show it as it stands. Members can differ in their site and coverage, and their own records have the known errors."], "members": [{"member": "amorphous Al₂O₃ with 7.2 OH per nm²", "note": "1s of surface O bonded to H and Al, and to Zr of the species; its sort is unchecked against measurements", "r²SCAN": 0.89, "HSE06": 0.93, "PBEsol": 0.84}, {"member": "amorphous SiO₂ with 4.1 OH per nm²", "note": "1s of surface O bonded to Si, and to Zr of the species; its sort is unchecked against measurements", "r²SCAN": -1.36, "HSE06": -1.31, "PBEsol": -1.28}, {"member": "amorphous InGaZnO₄ with 6.9 OH per nm²", "note": "1s of surface O bonded to Zn and Ga, and to Zr of the species; its sort is unchecked against measurements", "r²SCAN": -0.13, "HSE06": -0.14, "PBEsol": -0.06}], "agreement": {"margin": 0.1, "all methods": {"on_each_member's_sign": {"agree": 2, "disagree": 0, "too_close_to_tell": 1}, "on_each_pair's_order": {"agree": 3, "disagree": 0}}, "HSE06 against r²SCAN": {"on_each_member's_sign": {"agree": 3, "disagree": 0}, "on_each_pair's_order": {"agree": 3, "disagree": 0}, "mean_difference": 0.0267, "mean_absolute_difference_as_percent_of_the_mean_size": 4.2, "mean_absolute_difference_in_changes_between_members_as_percent_of_their_mean_size": 2.7}, "PBEsol against r²SCAN": {"on_each_member's_sign": {"agree": 2, "disagree": 0, "too_close_to_tell": 1}, "on_each_pair's_order": {"agree": 3, "disagree": 0}, "mean_difference": 0.0333, "mean_absolute_difference_as_percent_of_the_mean_size": 8.4, "mean_absolute_difference_in_changes_between_members_as_percent_of_their_mean_size": 5.8}}}]}